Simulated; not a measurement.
{"formula": "ZnAl2Te4", "space_group": "I-4", "property": "point defect", "of": {"defect": "Li on Zn's site"}, "method": {"name": "DD-RSH-CAM supercell at one k-point, with the atoms held where r²SCAN+rVV10 left them after a search in PBEsol, and corrected for its size", "program": "VASP 6.6.1, with our DFT code for the band gap and the permittivities, and pydefect 0.10.1 for the correction", "known_error": "Four deep acceptors' levels were 0.4 to 1.2 eV deeper than measured."}, "notes": ["Charges from +1 to −1 were calculated, in a supercell of 56 atoms whose images lie 12.0 Å apart. There, at one mean-value k-point, away from Γ, VASP relaxed eight defect structures with PBEsol, and then, with r²SCAN+rVV10, the best at each charge that the defect held. A relaxation stops, often at its first step in the second functional, once it is predicted to gain under 4 meV more in the first or 8 meV in the second, and that gain is counted. One that runs out of steps may have up to 50 meV left. The size correction (after Kumagai and Oba) uses a static permittivity of 9.6 to 9.8 by axis.", "Only the nearest neighbours are listed, so longer bonds may be left out.", "A shallow level's depth isn't the hybrid's own, since the model takes its mass and permittivity from the study in r²SCAN.", "The remaining notes are on the crystal's structure and ground state.", "The gap in r²SCAN+rVV10 is typically 20 to 30% too narrow, by our tests.", "With spin–orbit coupling a gap in r²SCAN+rVV10 is usually too narrow, so it needn't be nearer the real one than the gap without."], "caution": "Some of these results are doubtful; see the notes after them.", "structure": {"cell": {"a": 6, "c": 11.829}, "sites": [["Zn", "2a", 0, 0, 0], ["Al", "2b", 0, 0, 0.5], ["Al", "2c", 0, 0.5, 0.25], ["Te", "8g", 0.2349, 0.2617, 0.6328]], "relaxed_in": "r²SCAN+rVV10", "starting_structure": "a calculated one from the Materials Project"}, "values": {"host_band_gap_eV": 2.7, "stable_charges": [0, -1], "transition_levels": [{"charges": "0/-1", "above_valence_band_eV": 0.09, "below_conduction_band_eV": 2.61, "kind": "shallow acceptor"}]}, "ground_state": {"method": "r²SCAN+rVV10", "program": "our DFT code", "energy_above_hull_meV_per_atom": 0, "magnetic_order": "none"}, "notes_on_the_results": {"notes": ["VASP then ran DD-RSH-CAM on two of the defect's structures and on the perfect cell, with the atoms held. Those are the states that were stable in r²SCAN or might become so, and the hybrid hasn't tested any other charge. The valence-band top is the perfect cell's highest level, moved by r²SCAN's step from its k-point to the true top, and the gap of 2.7 eV is DD-RSH-CAM's by our DFT code. These values leave out spin–orbit coupling, which narrows the ground state's gap by 0.27 eV. DD-RSH-CAM's share of exact exchange falls from 100% at short range to 14% at long range, which is the inverse of the crystal's electronic permittivity, and is half way between at 0.4 Å.", "As the Fermi level rises through the gap, the defect's charge goes from 0 to −1. (0/−1) is shallow: no deeper state of its hole was found, and a hydrogen-like model with a calculated band mass of 0.61 free-electron masses binds it by roughly 0.089 eV. No positive state was found to be stable in the gap.", "Counting from the valence-band top, the study from r²SCAN+rVV10's energies, in HSE06's gap of 2.4 eV, has (0/−1) shallow, about 0.089 eV from the valence-band top by a hydrogen-like model.", "At a charge of −1, it has 4 Te at 2.71 Å, where Zn had 4 Te at 2.65 Å.", "In DD-RSH-CAM some of the charge is in a band at a charge of 0, so that state is left out.", "These further numbers aren't settled. A state at a charge of 0 isn't counted, since some of the charge is in a band. If it is counted, then by DD-RSH-CAM's own states, at 0 and −1, (0/−1) lies 0.28 eV above the valence-band top. The energy of so spread a hole depends on the cell. At its one k-point, the perfect crystal's highest filled level lies 0.11 eV below the valence-band top, and the hole gains up to 0.21 eV by exchange with itself."]}, "run_times": {"this_property": ["Our DFT code, r²SCAN DFPT permittivity and Born charges with their ground state (7 atoms, 75 k-points, 7×7×7 k-mesh for the density and further k-points of its own for the field's response): 25 s on 16 vCPUs (AMD EPYC).", "Our DFT code, RPA@r²SCAN dielectric matrix at one q-point with its ground state (7 atoms, 4 k-points, 888 empty bands, 150 eV screening cutoff): 17 s on 16 vCPUs (AMD EPYC).", "Our DFT code, DD-RSH-CAM single point (7 atoms, 4×4×4 k-mesh): 52 s on 16 vCPUs (AMD EPYC).", "Our DFT code, DD-RSH-CAM's screened stand-in single point with band energies (7 atoms, 4×4×4 k-mesh, bands at 2 k-points): 67 s on 16 vCPUs (AMD EPYC).", "Our DFT code, r²SCAN single point, 2 runs (7 atoms): 8 s (4×4×4 k-mesh) and 13 s (200 k-points) on 4 vCPUs (AMD EPYC).", "Our DFT code, r²SCAN single point with band energies, 3 runs (7 atoms): from 8 s (5×5×5 k-mesh, bands at 4 k-points) to 15 s (4×4×4 k-mesh, bands at 62 k-points) on 4 vCPUs (AMD EPYC), summing to 37 s.", "Our DFT code, HSE06 single point with band energies (7 atoms, 4×4×4 k-mesh, bands at 2 k-points): 48 s on 16 vCPUs (AMD EPYC).", "Our DFT code, r²SCAN DFPT Γ-point phonons, permittivity and Born charges with their ground state (7 atoms, 75 k-points, 7×7×7 k-mesh for the density and further k-points of its own for the field's response): 44 s on 16 vCPUs (AMD EPYC).", "pydefect, finite-size charge corrections, 8 runs: 2 to 3 s each on 4 vCPUs, summing to 22 s.", "Its runs, timed or not, include those on the perfect crystal, and the semilocal search for the defect's structures."]}}